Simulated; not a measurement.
{"formula": "K4HgP2", "space_group": "R-3m", "property": "electric field gradients and quadrupole couplings", "method": {"name": "r²SCAN+rVV10", "program": "dft", "known_error": "These runs use's own PAW data, which differ from the ground state's."}, "notes": ["The gradients are for atoms at rest. Vzz is the tensor's principal value of largest size. A coupling is the size of eQVzz/h, for the isotope's tabulated quadrupole moment Q (Stone, IAEA, INDC(NDS)-0833, 2021). A site's number counts its element's sites in the structure's order.", "Spin–orbit coupling is left out, which can move the gradients at and beside Hg. In our tests it moved some heavy elements' by next to nothing, and Bi's in Bi₂Se₃ by over half.", "We haven't compared a gradient at Hg with measurement, so the known error doesn't cover it.", "The remaining notes are on the crystal's structure and ground state.", "The gap in r²SCAN+rVV10 is typically 20 to 30% too narrow, by our tests."], "structure": {"cell": {"a": 5.606, "c": 26.972}, "sites": [["K", "6c", 0, 0, 0.2072], ["K", "6c", 0, 0, 0.3893], ["Hg", "3a", 0, 0, 0], ["P", "6c", 0, 0, 0.0885]], "relaxed_in": "r²SCAN+rVV10", "starting_structure": "a measured one from the Crystallography Open Database"}, "values": {"sites": {"K1": {"Vzz_1e21_V_per_m2": 0.32, "asymmetry": 0.0, "isotope": "39K", "quadrupole_coupling_size_MHz": 0.473, "highest_NQR_line_MHz": 0.237}, "K2": {"Vzz_1e21_V_per_m2": 3.29, "asymmetry": 0.0, "isotope": "39K", "quadrupole_coupling_size_MHz": 4.79, "highest_NQR_line_MHz": 2.4}, "Hg": {"Vzz_1e21_V_per_m2": -77.0, "asymmetry": 0.0, "Vzz_axis": "along c (towards a neighbouring P)", "isotope": "201Hg", "quadrupole_coupling_size_MHz": 721, "highest_NQR_line_MHz": 360}, "P": {"Vzz_1e21_V_per_m2": 5.73, "asymmetry": 0.0}}}, "ground_state": {"method": "r²SCAN+rVV10", "program": "dft", "energy_above_hull_meV_per_atom": 0, "magnetic_order": "none"}, "run_times": {"this_property": ["r²SCAN+rVV10 single point with electric field gradients (7 atoms, 196 k-points): 23 s on 4 vCPUs (Intel Xeon)."]}}